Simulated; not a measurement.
{"formula": "LaMoO4Br", "space_group": "Pc", "property": "relaxed structure and formation energy", "method": {"name": "r²SCAN", "program": "dft", "known_error": "On oxides and halides in our tests, it missed measured formation enthalpies by 0.07 eV per atom and volumes by 1% on average. Its competing phases and elements may have used any of our builds. Put on one zero, their energies agreed within 0.13 meV per atom in nine of ten, but about one magnetic run in fifty ended in another state."}, "notes": ["A learned potential took the relaxation's first steps, and DFT finished it. No distortion of lower symmetry was looked for, except any that an order of spins or orbitals brings, so the crystal may be unstable against one.", "The hull is built from a list of measured and predicted phases of these elements, in the same method. Most of those were relaxed by a learned potential and then loosely by DFT, which in a few left the potential's cell as it was.", "In our tests the cohesive energies of 22 transition metals missed by 0.4 eV per atom on average, and a compound carries its elements' errors in proportion.", "A label such as La1 counts that element's sites, in the structure's order.", "The gap in r²SCAN is typically 20 to 30% too narrow, by our tests."], "structure": {"cell": {"a": 9.854, "b": 5.863, "c": 8.11, "beta": 90.06}, "sites": [["La", "2a", 0, 0.0457, 0], ["La", "2a", 0.4366, 0.4533, 0.2489], ["Mo", "2a", 0.5788, 0.0029, 0.0353], ["Mo", "2a", 0.8578, 0.4933, 0.7851], ["O", "2a", 0.4915, 0.2673, 0.52], ["O", "2a", 0.4952, 0.261, 0.9701], ["O", "2a", 0.5677, 0.0612, 0.2484], ["O", "2a", 0.6839, 0.491, 0.7425], ["O", "2a", 0.7527, 0.0147, 0.4951], ["O", "2a", 0.8683, 0.4372, 0.9985], ["O", "2a", 0.9411, 0.2327, 0.2703], ["O", "2a", 0.9456, 0.239, 0.7211], ["Br", "2a", 0.1903, 0.4985, 0.9974], ["Br", "2a", 0.2462, 0.0009, 0.2475]], "relaxed_in": "r²SCAN", "before_relaxation": {"source": "a calculated one from the Materials Project", "space_group": "Pc", "cell": {"a": 9.841, "b": 5.868, "c": 8.085, "beta": 90.06}, "sites": [["La", "2a", 0, 0.046, 0], ["La", "2a", 0.4364, 0.4532, 0.2489], ["Mo", "2a", 0.5783, 0.0033, 0.0347], ["Mo", "2a", 0.8582, 0.4935, 0.7844], ["O", "2a", 0.4914, 0.2675, 0.5206], ["O", "2a", 0.4946, 0.2611, 0.969], ["O", "2a", 0.5668, 0.0622, 0.2482], ["O", "2a", 0.6841, 0.4921, 0.7426], ["O", "2a", 0.7523, 0.0132, 0.4953], ["O", "2a", 0.869, 0.4366, 0.9983], ["O", "2a", 0.9413, 0.2324, 0.2708], ["O", "2a", 0.9455, 0.2389, 0.7201], ["Br", "2a", 0.1906, 0.4983, 0.997], ["Br", "2a", 0.2456, 0.0009, 0.2472]]}}, "values": {"formation_energy_eV_per_atom": -2.69, "energy_above_hull_meV_per_atom": 0, "cohesive_energy_eV_per_atom": 5.87, "band_gap_eV": 2.35, "gap_is_direct": true, "least_direct_gap_eV": 2.35, "density_g_per_cm3": 5.37, "volume_Å3_per_atom": 16.73, "magnetic_order": "none", "dimensions_of_bonding": 3, "is_polar": true, "nearest_neighbours_Å": {"Mo–O": 1.75, "La–O": 2.46, "La–Br": 3.16}, "neighbours": {"La1 and La2": "6 O at 2.46 to 2.64 Å, 4 Br (3 at 3.16 to 3.25 and 1 at 3.72 Å) and 1 Mo at 3.45 to 3.46 Å [1 more O at 3.79 to 3.80 Å]", "Mo1 and Mo2": "5 O (4 at 1.75 to 1.81 and 1 at 2.36 Å)", "O1, O2, O7 and O8": "1 Mo at 1.80 to 1.81 Å and 2 La at 2.51 to 2.59 Å", "O3 and O6": "2 Mo (1 at 1.77 and 1 at 2.36 Å) (158 to 159° apart) and 1 La at 2.64 Å", "O4 and O5": "1 Mo at 1.75 Å and 1 La at 2.46 Å", "Br1 and Br2": "4 La (3 at 3.16 to 3.25 and 1 at 3.72 Å)"}, "lowest_mixture_of_other_formulas": [{"formula": "La2Mo3O12", "space_group": "C2/c", "share_of_atoms": 0.809, "formation_energy_eV_per_atom": -2.736, "structure_is_from": "the Materials Project"}, {"formula": "LaBr3", "space_group": "P6_3/m", "share_of_atoms": 0.191, "formation_energy_eV_per_atom": -2.303, "structure_is_from": "the Materials Project"}], "energy_above_that_mixture_meV_per_atom": -36}, "notes_on_the_results": {"notes": ["Through its 6 O and 4 Br, each La shares faces with 2 La, edges with 4 La and 2 Mo, and corners with 2 La and 3 Mo. Through its 5 O, each Mo shares edges with 2 La, and corners with 3 La and 2 Mo (Mo–O–Mo 158 to 159°).", "The formation energy is relative to double hcp La, bcc Mo, O₂ molecules and solid Br₂.", "Another structure of this formula, one built by analogy with a form of PrMoO₄Br, in space group P-1, lies 17 meV per atom above the crystal.", "The relaxed crystal is itself among the listed phases, one from the Materials Project, and the Materials Project or the COD lists a sample in its space group.", "No moments survive from a start with parallel spins.", "The band gap is direct, at Γ."]}, "run_times": {"relaxation_and_ground_state": ["The learned potential PET-MAD, first guess at the structure, which DFT may not use (28 atoms): 13 s on 4 vCPUs (AMD EPYC).", "r²SCAN single point, 2 runs (28 atoms): 17 s (24 k-points, spin-polarised) and 22 s (90 k-points) on 16 vCPUs (AMD EPYC).", "r²SCAN relaxation (28 atoms, 24 k-points, 7 steps): 22 s on 16 vCPUs (AMD EPYC).", "r²SCAN single point with band energies (28 atoms, 24 k-points, bands at 72 k-points): 34 s on 16 vCPUs (AMD EPYC).", "r²SCAN single point with band energies (28 atoms, 24 k-points, bands at 7 k-points): 34 s on 4 vCPUs (AMD EPYC).", "Together these used 28 vCPU-minutes."]}}